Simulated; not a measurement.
{"formula": "Cu7Mn11O24", "space_group": "C2/m", "property": "magnetic ground state among collinear orders", "method": {"name": "r²SCAN+U (U = 1.7 eV on Mn)", "program": "dft", "known_error": "On oxides and halides with a U in our tests, it told rightly whether a magnet has a net moment or is an antiferromagnet in 158 of 184, missed measured ordered moments by 0.3 μB on average, and gave an order to 10 of 11 that really have none. Its competing phases and elements may have used any of our builds. Put on one zero, their energies agreed within 0.13 meV per atom in nine of ten, but about one magnetic run in fifty ended in another state."}, "notes": ["The moments are spins alone, and a site's is that within a sphere whose radius is about 0.4 of its atom's shortest bond.", "A label such as Cu1 counts that element's sites, in the structure's order.", "The polarisation is averaged over about 0.1 eV.", "r²SCAN binds monovalent Cu in oxides too weakly against divalent Cu and the metal, by about 0.1 eV for each Cu atom in our test against measurement. So it makes Cu₂O unstable against CuO and Cu, though the real one is stable."], "caution": "Some of these results are doubtful; see the notes after them.", "values": {"magnetic_order": "ferrimagnetic", "kind_of_order_is_decided_in_this_method": false, "net_moment_μB_per_formula_unit": 36.0, "magnetisation_T": 0.96, "site_moments_μB": {"Cu1": -0.68, "Cu2": -0.36, "Cu3": -0.37, "Mn1": 2.94, "Mn2": 3.48, "Mn3": 2.93, "Mn4": 3.49, "Mn5": 3.12, "O1": -0.09, "O2": -0.17, "O3": -0.04, "O4": -0.13, "O5": -0.06, "O6": -0.09}, "spin_polarisation_at_fermi_level_percent": 100, "whole_band_gap_of_the_insulating_spin_eV": 2.04, "list_of_orders": [{"order": "the ground state's order (spins opposed in none of the Mn1–Mn5 pairs at 2.88 Å, none of the Mn3–Mn5 pairs at 2.89 Å, all of the Cu1–Mn5 pairs at 2.95 Å, none of the Mn2–Mn4 pairs at 2.95 Å and none of the Mn2–Mn3 pairs at 2.96 Å)", "energy_meV_per_magnetic_atom": -11.0}, {"order": "parallel spins on Cu1, Mn1, Mn2, Mn3, Mn4 and Mn5 with Cu2 and Cu3 opposed", "energy_meV_per_magnetic_atom": 0}, {"order": "spins opposed in none of the Mn1–Mn5 pairs at 2.88 Å, none of the Mn3–Mn5 pairs at 2.89 Å, all of the Cu1–Mn5 pairs at 2.95 Å, all of the Mn2–Mn4 pairs at 2.95 Å and none of the Mn2–Mn3 pairs at 2.96 Å", "energy_meV_per_magnetic_atom": 3.0}, {"order": "spins opposed in all of the Mn1–Mn5 pairs at 2.88 Å, none of the Mn3–Mn5 pairs at 2.89 Å, none of the Cu1–Mn5 pairs at 2.95 Å, none of the Mn2–Mn4 pairs at 2.95 Å and none of the Mn2–Mn3 pairs at 2.96 Å", "energy_meV_per_magnetic_atom": 7.5}]}, "structure": {"cell": {"a": 10.102, "b": 17.916, "c": 5.996, "beta": 126.38}, "sites": [["Cu", "2a", 0, 0, 0], ["Cu", "4i", 0.3688, 0, 0.606], ["Cu", "8j", 0.1234, 0.1655, 0.3639], ["Mn", "2c", 0, 0, 0.5], ["Mn", "4e", 0.25, 0.25, 0], ["Mn", "4g", 0, 0.3355, 0], ["Mn", "4h", 0, 0.3346, 0.5], ["Mn", "8j", 0.2495, 0.0825, 0.9889], ["O", "4i", 0.2371, 0, 0.753], ["O", "4i", 0.2441, 0, 0.2023], ["O", "8j", 0.013, 0.4097, 0.7774], ["O", "8j", 0.0148, 0.0756, 0.7454], ["O", "8j", 0.0114, 0.2593, 0.7783], ["O", "8j", 0.2373, 0.3352, 0.77], ["O", "8j", 0.236, 0.3394, 0.2248]], "relaxed_in": "r²SCAN+U (U = 1.7 eV on Mn)", "starting_structure": "a calculated one from the Materials Project"}, "ground_state": {"method": "r²SCAN+U", "program": "dft", "energy_above_hull_meV_per_atom": 30}, "notes_on_the_results": {"notes": ["By their coarse meshes of k-points, the list's energies can be several meV off.", "Spins are parallel out to 2.89 Å, and opposed in all of the Cu1–Mn5 pairs at 2.96 Å and in none of the Mn5–Mn5 pairs at 2.96 Å. That leaves out the Cu atoms with smaller moments.", "This is the lowest state found from 90 collinear starts. The list's distances and energies, per magnetic atom, are from rougher runs with fewer k-points, on the structure relaxed from parallel spins. With the two compared states relaxed and with the full k-points, this state lies 12.1 meV per magnetic atom below the state whose large Cu and Mn spins are parallel. The list leaves out further states, from +4.5 up. The atoms that count as magnetic here are 1/7 of the Cu and all of the Mn.", "The electrons with a U may settle in several states, and this is the lowest that a search found in this cell.", "It is a half-metal, with its gap in the minority spin.", "The crystal comes out as a metal with its U, which suits insulators: a U favours moments, and an order of charges or orbitals that would open a gap can be missed."]}}